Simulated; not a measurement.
{"formula": "BaCaMgSbP", "space_group": "Cmc2_1", "property": "point defect", "of": {"defect": "Ba vacancy"}, "method": {"name": "HSE06 supercell at one k-point, with the atoms held where r²SCAN+rVV10 left them after a search in PBEsol, and corrected for its size", "program": "VASP 6.6.1, with our DFT code for the band gap and the permittivities, and pydefect 0.10.1 for the correction"}, "notes": ["Charges from +2 to −2 were calculated, in a supercell of 50 atoms whose images lie 11.8 Å apart. There, at one mean-value k-point, away from Γ, VASP relaxed 21 defect structures with PBEsol, and then, with r²SCAN+rVV10, the best at each charge that the defect held. A relaxation stops, often at its first step in the second functional, once it is predicted to gain under 4 meV more in the first or 8 meV in the second, and that gain is counted. One that runs out of steps may have up to 50 meV left. The size correction (after Kumagai and Oba) uses a static permittivity of 13.8 to 16.6 by axis.", "Only the nearest neighbours are listed, so longer bonds may be left out.", "The remaining notes are on the crystal's structure and ground state.", "Without spin–orbit coupling, a narrow gap in r²SCAN+rVV10 of a compound of Sb, Te, Hg or Tl can be too wide as well as too narrow."], "caution": "Some of these results are doubtful; see the notes after them.", "values": {"host_band_gap_eV": 1.3, "stable_charges": [2, 0, -2], "further_charges_may_be_stable": true, "transition_levels": [{"charges": "+2/0", "above_valence_band_eV": 0.11, "below_conduction_band_eV": 1.18}, {"charges": "0/-2", "above_valence_band_eV": 0.21, "below_conduction_band_eV": 1.08}]}, "structure": {"cell": {"a": 4.514, "b": 17.364, "c": 7.668}, "sites": [["Ba", "4a", 0, 0.2166, 0], ["Ca", "4a", 0, 0.0333, 0.3654], ["Mg", "4a", 0, 0.4073, 0.1951], ["Sb", "4a", 0, 0.4344, 0.5741], ["P", "4a", 0, 0.1574, 0.6087]], "relaxed_in": "r²SCAN+rVV10", "starting_structure": "a calculated one from the Open Quantum Materials Database"}, "ground_state": {"method": "r²SCAN+rVV10", "program": "our DFT code", "energy_above_hull_meV_per_atom": 21, "magnetic_order": "none"}, "notes_on_the_results": {"notes": ["VASP then ran HSE06 on four of the defect's structures and on the perfect cell, with the atoms held. Those are the states that were stable in r²SCAN or might become so, and the hybrid hasn't tested any other charge. The valence-band top is the perfect cell's highest level, moved by r²SCAN's step from its k-point to the true top, and the gap of 1.3 eV is HSE06's by our DFT code. These values leave out spin–orbit coupling, which narrows the ground state's gap by 0.08 eV.", "As the Fermi level rises through the gap, the defect's charge goes from +2 to 0, then −2. (+2/0) lies 0.11 eV above the valence-band top and 1.18 eV below the conduction-band bottom. It takes more than one electron at once (negative U), and there the charge +1 lies 0.60 eV higher. (0/−2) lies 0.21 eV above the valence-band top and 1.08 eV below the conduction-band bottom. It takes more than one electron at once, but there the charge −1 lies 0.07 eV higher by a hydrogen-like estimate, so near that a negative U isn't shown.", "Counting from the valence-band top, the study from r²SCAN+rVV10's energies, in the same gap, has (+2/0) at 0.07 eV; (0/−2) at 0.22 eV.", "At a charge of −2, its 3 nearest P (at first 3.17 to 3.25 Å away) move about 0.15 Å outwards, its 2 nearest Sb (at first 3.51 Å away) move by under 0.05 Å on average, and its nearest Mg (at first 3.63 Å away) moves about 0.2 Å inwards. At a charge of 0, its 3 nearest P (at first 3.17 to 3.25 Å away) move by 0.2 to 0.5 Å outwards, its 2 nearest Sb (at first 3.51 Å away) move about 0.55 Å inwards, and its nearest Mg (at first 3.63 Å away) moves about 0.25 Å inwards, and two Sb have formed a bond of 3.14 Å. At a charge of +2, one Sb atom nearby moves 2.6 Å towards the site, and then has 1 P at 2.62 Å, 1 Sb at 2.96 Å and 1 Mg at 3.19 Å.", "At a charge of 0 or above, the vacancy's holes can bond the anions around it in many ways. So further starting structures brought those anions together, or moved one towards the empty site. The most promising new structures, if any, were also relaxed in r²SCAN+rVV10, and count where it finds them clearly lower. A still lower one isn't ruled out. That near the valence-band top, and at so high a charge, (+2/0) may not lie in the gap at all, given the error of the correction for the cell's size."], "on_the_method": {"known_error": "This sort of defect wasn't checked systematically, but donors' levels deeper than 0.1 eV were 0.3 eV from measured ones on average, and anion vacancies' 0.5 eV."}}, "run_times": {"this_property": ["Our DFT code, r²SCAN single point, 2 runs (10 atoms): 9 s (36 k-points) and 18 s (160 k-points) on 4 vCPUs (AMD EPYC).", "Our DFT code, r²SCAN single point with band energies, 2 runs (10 atoms, 36 k-points): 15 s (bands at 17 k-points) and 26 s (bands at 62 k-points) on 4 vCPUs (AMD EPYC).", "Our DFT code, HSE06 single point with band energies (10 atoms, 48 k-points, bands at 1 k-point): 1.9 min on 16 vCPUs (Intel Xeon).", "Our DFT code, r²SCAN single point with band energies (10 atoms, 80 k-points, bands at 4 k-points): 23 s on 4 vCPUs (Intel Xeon).", "Our DFT code, r²SCAN DFPT Γ-point phonons, permittivity and Born charges with their ground state (10 atoms, 80 k-points, 270-point k-mesh for the density and further k-points of its own for the field's response): 2.5 min on 16 vCPUs (Intel Xeon).", "pydefect, finite-size charge corrections, 20 runs: 2 to 3 s each on 4 vCPUs (AMD EPYC), summing to 48 s.", "Its runs, timed or not, include those on the perfect crystal, and the semilocal search for the defect's structures."]}}